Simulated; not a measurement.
{"formula": "RbFeSe2", "space_group": "C2/c", "property": "dielectric response", "method": {"name": "r²SCAN+rVV10 finite displacements for the vibrations and the Born charges, by forces and Berry phases, and HSE06 perturbation theory for the electronic permittivity, at 0 K, in its magnetic order", "program": "dft", "known_error": "In our tests of this method on magnetic insulators in which HSE06 gave a value, most of them with a U, the electronic permittivity was typically 5% from the measured one (12 crystals, whose mean errors reached 10%), and the static one typically 7% (15, many measured at room temperature, whose mean errors reached 21%)."}, "notes": ["Perturbation theory here doesn't take r²SCAN with spin, so the electronic permittivity is HSE06's, on the same structure.", "The indices and the reflectance, at normal incidence, hold well below the gap and above the vibrations, and the polarisability is by Clausius and Mossotti's relation. A single permittivity is a mean over directions, and the single index and the reflectance follow from the mean electronic permittivity. The principal indices are listed lowest first, and the birefringence is their spread.", "Tensors have x along a and y in the plane of a and b, and a Born tensor is that of the atom at its site's listed position, with a row for each direction of the field.", "The listed frequencies are harmonic, at Γ and transverse, with each degenerate set given once. Stability away from Γ wasn't calculated.", "The remaining notes are on the crystal's structure and ground state.", "Without a U, the gap in r²SCAN+rVV10 of a compound with moments on an open d shell can be several times too narrow.", "r²SCAN+rVV10 can choose the wrong magnetic order, or give one to a crystal that really has none."], "caution": "Some of these results are doubtful; see the notes after them.", "values": {"static_permittivity": 7.83, "electronic_permittivity": 5.11, "ionic_permittivity": 2.72, "refractive_index": 2.26, "principal_refractive_indices": [2.062, 2.105, 2.576], "birefringence": 0.514, "reflectance_below_the_gap": 0.149, "electronic_polarisability_Å3_per_formula_unit": 16.0, "static_permittivity_tensor": [[7.77, 0, -0.87], [0, 6.62, 0], [-0.87, 0, 9.09]], "electronic_permittivity_tensor": [[4.86, 0, -0.87], [0, 4.25, 0], [-0.87, 0, 6.21]], "born_charges_e": [{"site": "Rb", "mean": 1.29, "tensor": [[1.38, 0, 0.07], [0, 1.24, 0], [0.02, 0, 1.25]]}, {"site": "Fe", "mean": 1.48, "tensor": [[1.24, 0, -0.54], [0, 0.71, 0], [-0.57, 0, 2.5]]}, {"site": "Se", "mean": -1.39, "tensor": [[-1.31, 0.7, 0.24], [0.56, -0.98, 0.37], [0.28, 0.35, -1.87]]}], "infrared_active_frequencies_cm-1": [72, 76, 79, 97, 98, 172, 245, 290, 293], "permittivity_that_each_adds": [0.72, 0.87, 0.4, 0.01, 0.03, 0.0, 0.53, 0.1, 0.06], "other_optical_frequencies_cm-1": [43, 66, 72, 74, 95, 102, 108, 154, 217, 227, 229, 304], "highest_polar_longitudinal_frequency_cm-1": 301}, "structure": {"cell": {"a": 7.384, "b": 11.986, "c": 5.688, "beta": 112.84}, "sites": [["Rb", "4e", 0, 0.141, 0.25], ["Fe", "4e", 0, 0.5025, 0.25], ["Se", "8f", 0.1962, 0.3893, 0.1027]], "relaxed_in": "r²SCAN+rVV10", "starting_structure": "a calculated one from the Materials Project"}, "ground_state": {"method": "r²SCAN+rVV10", "program": "dft", "energy_above_hull_meV_per_atom": 0, "magnetic_order": "antiferromagnetic"}, "notes_on_the_results": {"notes": ["Of the 2.72 that the ions add to the mean permittivity, 0.87 comes from the vibration at 76 cm⁻¹ (kinetic energy 68% Rb and 23% Se), 0.72 from that at 72 cm⁻¹ (62% Rb, 24% Se and 13% Fe) and 0.53 from that at 245 cm⁻¹ (72% Fe and 28% Se). The polar vibrations' mean frequency, weighted by what each adds and taken over inverse squares, is 86 cm⁻¹.", "The lowest optical vibration's kinetic energy is 79% Se and 21% Rb, and the highest one's 77% Fe and 23% Se.", "Where the gap without exact exchange is narrow or closed, as it is here, HSE06's electronic permittivity can be far off.", "Whether it has a gap depends on its magnetic state, since it is a metal in at least one other that was tried.", "The structure's symmetry forbids piezoelectricity.", "For comparison, the crystal was relaxed again and calculated wholly in PBEsol, with a U of 3.5 eV on Fe, without dispersion forces. Its volume there is 0.3% larger. Its gap on the k-mesh is then 1.03 eV. That gives a mean electronic permittivity of 6.60 and a static one of 10.1, with the lowest vibration at 38 cm⁻¹. That relaxation, and any run in PBEsol with phonons or Berry phases, count in this record's times, but not in its values."]}, "run_times": {"this_property": ["r²SCAN+rVV10 finite-difference Γ-point phonons with their ground state (8 atoms, 105 k-points, spin-polarised): 8.4 min on 16 vCPUs (Intel Xeon).", "r²SCAN+rVV10 single point with Berry-phase polarisation, 13 runs (8 atoms, 252 k-points, spin-polarised): 34 to 90 s each on 16 vCPUs (Intel Xeon), summing to 12 min.", "HSE06 single point (8 atoms, 36 k-points, spin-polarised): 63 s on 16 vCPUs (Intel Xeon).", "HSE06 DFPT permittivity and Born charges with their ground state (8 atoms, 36 k-points, further k-points of its own for the field's response, spin-polarised): 8.8 min on 32 vCPUs (Intel Xeon).", "PBEsol+U single point, 2 runs (8 atoms, spin-polarised): 13 s (45 k-points) and 26 s (200 k-points) on 4 vCPUs (AMD EPYC).", "PBEsol+U relaxation (8 atoms, 45 k-points, spin-polarised, 5 steps): 25 s on 4 vCPUs (AMD EPYC).", "PBEsol+U single point with band energies, 2 runs (8 atoms, 200 k-points, spin-polarised): 17 s (bands at 39 k-points) and 22 s (bands at 98 k-points) on 16 vCPUs (AMD EPYC).", "PBEsol+U single point with band energies (8 atoms, 200 k-points, bands at 26 k-points, spin-polarised): 37 s on 4 vCPUs (AMD EPYC).", "PBEsol+U DFPT Γ-point phonons, permittivity and Born charges with their ground state (8 atoms, 120 k-points, further k-points of its own for the field's response, spin-polarised): 2.4 min on 16 vCPUs (Intel Xeon).", "Together these used 11 vCPU-hours."]}}